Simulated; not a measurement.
{"fragment": "Ni(dmap)2", "formula": "NiC10H24N2O2", "covered_by": "O*, 16 in the cell, or 10.4 a nm²", "abbreviations": {"dmap": "1-dimethylamino-2-propoxide, C5H12NO"}, "face": "NiSi(111)", "about": "Part of a network of reactions for the thermal atomic layer deposition of NiSi on itself. The slab was cut from the crystal at rev-vdW-DF2's lattice (a = 5.156, b = 3.364, c = 5.600 Å), and is 8.2 Å thick, with its lowest 57% of atoms held and Ni and Si outermost. In rev-vdW-DF2 it had the lowest surface energy, by only 1 to 3%, of 39 endings of 9 low-index faces that aren't polar, each in its smallest cell, at chemical potentials midway between those of the film's equilibria with its two neighbouring solids. In rev-vdW-DF2's tests of this slab with Cl, CO and an adatom, a finer k-mesh than the energies' moved an energy of adsorption by up to 0.01 eV (0.8%), a wider cell (where the site was the same) by 0.009 eV (0.7%), and more held layers by 0.03 eV (2.3%), where the percentages are of those energies' mean size.", "method": "Plane-wave PAW DFT in our DFT code. rev-vdW-DF2 made the structures and vibrations, from starts that learned potentials proposed, and r²SCAN+rVV10, optB88-vdW and RPBE are single points on those structures. optB88-vdW is close kin to rev-vdW-DF2, so their agreement shows little. RPBE has no dispersion, so it binds large fragments too weakly, to the slab and to each other. A star marks what is adsorbed. Energies are electronic, with no zero-point energy unless they say so. PET-MAD ran with D3 dispersion. The slab is Ni56Si64, with its lowest 68 atoms held, in a cell of 1.54 nm² by 27.5 Å, with a dipole correction. Its k-mesh is 2×2 shifted for structures and 3×3 shifted for energies, which are extrapolated from a Gaussian smearing of 0.2 eV. Each energy had a search for lower electronic states. rev-vdW-DF2's also tested for a magnet, and the other methods have spin only where it found one. In a bond or a structure the slab's atoms are marked (s) and the layer's (l), and z is from the slab's highest atom under the layer alone. Atoms count as bonded within 1.22 times the sum of their covalent radii plus 0.1 Å, and hollows of different stacking aren't told apart. Wavenumbers are with the slab held still, so by the reduced mass the stretch of a bond to one of its atoms is too low, by up to about half where that atom is much the lighter. The layer is held still too, so the stretch of a heavy atom's bond to one of its light atoms can be several times too low. The layer's copies are spectators, and whatever the equation names is added to them. Every structure has that same count, which stay whole on the slab but are arranged anew, and its energy is taken against the layer alone, as its own search arranged it, which needn't be the lowest way. What is added can squeeze the spectators into the rest of a small cell, which can cost more than on a wide face at this coverage. Only a metal atom that is added, bare or in a complex, may bond to spectators, and not if one of its ligands is their like. Any other bond to one counts as another species, and so as another step. Whether such a layer would form, or last at a process's temperature, isn't tested here.", "the_layer_alone_in_rev-vdW-DF2": {"copies_by_their_bonds": {"O to 2 Si": 9, "O to 1 Ni and 2 Si": 5, "O to 2 Ni and 1 Si": 2}, "it_rebuilds_the_face": "It moves atoms of the slab by up to about 1.3 Å."}, "known_errors": ["Against 9 binding energies of H, O and small molecules on Ru, Rh and Ir, derived from measurements, the mean absolute error was 0.33 eV (29% of the mean size) in rev-vdW-DF2, 0.49 (43%) in r²SCAN+rVV10, 0.33 (29%) in optB88-vdW and 0.29 (25%) in RPBE. In rev-vdW-DF2, all of them were too strong. RPBE's error is mostly that of NH₃ and two alkanes, which it binds too weakly or not at all. In rev-vdW-DF2, 7 differences between them of over 0.2 eV (0.61 on average) were 25% off, and 100% had the right sign. So rev-vdW-DF2 missed our pass mark (0.2 eV and 25%, with differences under 50% off and 85% right in sign). Trends between faces are barely tested. No measured case had a halogen, a precursor or a large ligand, or was on Mo or a compound.", "In all 26 whole reactions that were checked against tabulated enthalpies (of metal halides, carbonyls and RuO₄), all four methods put the way from the gaseous precursor to the film too far uphill, by a mean 1.6 to 1.9 eV a molecule (47% to 57% of the mean size). Their spread doesn't show this error, and how it's shared among the steps is unknown.", "That check is of clean faces. Among spectators only two values were checked, water's binding among O on Ru and CO's barrier to burning among O on Rh (with 0.44 of a layer, against the measured 0.5), and the mean absolute error was 0.18 eV (20% of the mean size) in rev-vdW-DF2, 0.33 (37%) in r²SCAN+rVV10, 0.18 (21%) in optB88-vdW and 0.27 (30%) in RPBE. These are too few for a pass.", "A lower arrangement may exist. A fragment that is no step's reactant has seldom had such a start.", "Of 161 random states and tops on covered faces, a search twice as long from another seed found one lower by over 0.1 eV for 29 (18%), by 1.12 eV at most, and only a higher one for 25. It found one for 1 of the 2 that had none.", "In 14 random cases with no spin in the narrower cells, VASP's r²SCAN+rVV10 gave the saddles' heights over their two ends within 0.008 eV of this program's on average (1.0% of their mean size), and 0.04 eV at worst."], "search": "The learned potential PET-MAD relaxed 112 starts, and then 128 changes to the lowest. The starts brought the free molecule down onto the layer or into a hole in it, or took its poses from the clean face, so a lower form may lie behind a barrier. One more had DFT's state on the clean face, held while the spectators settled. Some were set aside, as one of the slab's atoms left its site (26 starts); it broke up (1 start). Another learned potential relaxed the lowest again. DFT relaxed 3 of the proposed structures.", "reaction": "Ni(dmap)2(g) → Ni(dmap)2*", "its_energy_eV": {"clean": {"rev-vdW-DF2": -4.71, "r²SCAN+rVV10": -5.07, "optB88-vdW": -4.87, "RPBE": -2.73}}, "in_rev-vdW-DF2": {"bonded": "Ni to 1 Ni and 2 Si; O to 1 Si (×2)", "bonded_on_the_clean_face": "Ni to 2 Ni and 3 Si; O to 1 Si (×2)", "bonds_to_the_slab_Å": {"Ni1–Si(s)": [2.43, 2.47], "Ni1–Ni(s)": [2.67], "O8–Si(s)": [1.72], "O27–Si(s)": [1.71]}, "own_bonds_Å": {"C2–C6": 1.52, "Ni1–O8": 2.07, "C6–O8": 1.45, "C6–C9": 1.53, "Ni1–N12": 2.19, "C9–N12": 1.49, "N12–C13": 1.48, "N12–C17": 1.48, "C21–C25": 1.51, "Ni1–O27": 2.08, "C25–O27": 1.44, "C25–C28": 1.52, "Ni1–N31": 2.21, "C28–N31": 1.48, "N31–C32": 1.47, "N31–C36": 1.48}, "bader_charge_e": -0.64, "bader_charges_e": {"Ni1": 0.58, "C2": 0.03, "C6": 0.46, "O8": -1.28, "C9": 0.29, "N12": -0.93, "C13": 0.31, "C17": 0.3, "C21": 0.03, "C25": 0.49, "O27": -1.31, "C28": 0.3, "N31": -0.94, "C32": 0.31, "C36": 0.3}, "work_function_eV": {"the_layer_alone": 5.54, "with_it": 3.51}, "moment_of_the_cell_μB": 1.18, "to_the_nearest_spectators_Å": ["H22–O(l) 2.42", "H38–O(l) 2.43", "H22–O(l) 2.44"]}, "notes": ["Ni(dmap)2* is bound differently on the clean face (Ni to 2 Ni and 3 Si; O to 1 Si (×2)), so the two faces' values are of unlike states."], "doubts": ["Some of these results are doubtful; see the notes after them."], "notes_on_the_results": {"doubts": ["Ni(dmap)2*, with the layer, moves an atom of the slab by about 1.89 Å, so it doesn't simply lie on the face as that was cut.", "In rev-vdW-DF2 1 of 3 starts of Ni(dmap)2* didn't stay as they were. The lowest of those moved an atom of the surface by 2.0 Å, 0.68 eV below the given state, which may be short-lived.", "In rev-vdW-DF2 1 of 6 starts of Ni(dmap)2* on the clean face didn't stay as they were. The lowest of those became Ni(dmap)* + dmap*, 0.53 eV above the given state, which may be short-lived."]}, "run_times": ["a search for a fragment's layers with the learned potential PET-MAD (148 atoms): 8,500 s on 16 vCPUs (Intel Xeon).", "anneals by molecular dynamics, and relaxations with a learned potential, and not DFT (136 atoms): 166 s on one shared H100.", "relaxations with a learned potential, and not DFT, 2 runs (136 to 175 atoms): 1 to 2 s each on one shared H100.", "rev-vdW-DF2 relaxation of a slab in our DFT code, 8 runs (136 to 175 atoms): 142 to 1,327 s each on 16 vCPUs (AMD EPYC, Intel Xeon).", "rev-vdW-DF2 single point on a slab in our DFT code, with a search for lower electronic states, 7 runs (136 atoms): 60 to 2,230 s each on 16 vCPUs (AMD EPYC, Intel Xeon).", "a search for a fragment's poses with the learned potential PET-MAD (159 atoms): 4,550 s on 16 vCPUs (Intel Xeon).", "a search for a fragment's poses among spectators with the learned potential PET-MAD (175 atoms): 5,666 s on 16 vCPUs (AMD EPYC).", "a search for spectators' places around a held fragment with the learned potential PET-MAD (175 atoms): 877 s on 16 vCPUs (AMD EPYC).", "r²SCAN+rVV10 single point on a slab in our DFT code, with a search for lower electronic states, 3 runs (136 atoms): 307 to 1,709 s each on 16 vCPUs (AMD EPYC, Intel Xeon).", "optB88-vdW single point on a slab in our DFT code, with a search for lower electronic states, 3 runs (136 atoms): 82 to 123 s each on 16 vCPUs (AMD EPYC, Intel Xeon).", "RPBE single point on a slab in our DFT code, with a search for lower electronic states, 3 runs (136 atoms): 95 to 167 s each on 16 vCPUs (AMD EPYC, Intel Xeon).", "rev-vdW-DF2 single point on a slab in our DFT code, with a search for lower electronic states, 2 runs (175 atoms): 1,206 to 1,217 s each on 32 vCPUs (Intel Xeon).", "rev-vdW-DF2 force constants of an adsorbate by finite differences in our DFT code, 7 runs (175 atoms): 1,648 to 3,880 s each on 16 vCPUs (AMD EPYC, Intel Xeon).", "r²SCAN+rVV10 single point on a slab in our DFT code, with a search for lower electronic states, 2 runs (175 atoms): 945 to 1,063 s each on 32 vCPUs (AMD EPYC, Intel Xeon).", "optB88-vdW single point on a slab in our DFT code, with a search for lower electronic states, 2 runs (175 atoms): 630 to 832 s each on 32 vCPUs (Intel Xeon).", "RPBE single point on a slab in our DFT code, with a search for lower electronic states, 2 runs (175 atoms): 316 to 966 s each on 32 vCPUs (AMD EPYC, Intel Xeon).", "rev-vdW-DF2 relaxation with a molecule's height held in our DFT code, with the learned potential PET-MAD choosing the steps, 2 runs (175 atoms): 841 to 1,083 s each on 16 vCPUs (AMD EPYC, Intel Xeon)."]}